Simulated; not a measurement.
{"formula": "Sr3Ir2C", "space_group": "C2/c", "property": "plasma frequency and Fermi velocity", "method": {"name": "r²SCAN", "program": "The DFT code and BoltzTraP2 26.3.1", "known_error": "In our tests on 28 metals, its plasma frequencies missed the measured ones by 13% in the median and were mostly too high, most of all in the magnets Fe and FeSn, at 1.7 and 2.6 times the measured."}, "notes": ["BoltzTraP2 interpolated the bands from 11762 irreducible k-points. The sums over the Fermi surface are at 300 K, without spin–orbit coupling. The plasma frequency is Drude's, unscreened. All electrons are taken to have one mean free path λ, which isn't calculated. Correlations that make electrons heavier are left out."], "values": {"plasma_frequency_eV": 3.21, "rms_fermi_velocity_1e5_m_per_s": 4.47, "resistivity_times_mean_free_path_1e-16_ohm_m2": 23.1, "lowest_plasma_frequency_eV": 1.47, "highest_plasma_frequency_eV": 5.09, "resistivity_times_mean_free_path_along_best_axis_1e-16_ohm_m2": 9.68, "resistivity_times_mean_free_path_along_worst_axis_1e-16_ohm_m2": 91.1}, "structure": {"cell": {"a": 9.406, "b": 8.826, "c": 7.206, "beta": 100.48}, "sites": [["Sr", "4e", 0, 0.1071, 0.25], ["Sr", "8f", 0.1728, 0.4292, 0.9889], ["Ir", "8f", 0.1608, 0.2296, 0.6273], ["C", "4e", 0, 0.7816, 0.25]], "relaxed_in": "r²SCAN", "starting_structure": "a calculated one from the Alexandria database"}, "ground_state": {"method": "r²SCAN", "program": "dft", "energy_above_hull_meV_per_atom": 26, "magnetic_order": "none"}, "notes_on_the_results": {"notes": ["The plasma frequency is 5.09 eV along [10−1], 1.70 at 15° from [101] and 1.47 along b, with a root mean square of 3.21. On their own k-mesh, these sums have 0.48 states per eV and atom at the Fermi level.", "The resistivity times λ is 9.68 × 10⁻¹⁶ Ω m² along [10−1], 64.3 at 15° from [101] and 91.1 along b, with a harmonic mean of 23.1."]}, "run_times": {"this_property": ["r²SCAN single point with band energies, 21 runs (12 atoms, 180 k-points): from 15 s (bands at 88 k-points) to 80 s (bands at 1,470 k-points) on 16 vCPUs (AMD EPYC), summing to 14 min.", "BoltzTraP2, band interpolation and Boltzmann transport, 4 runs (12 atoms, 5 bands): from 3 s (88 irreducible k-points) to 14 s (1,507 irreducible k-points) on 4 vCPUs (AMD EPYC), summing to 25 s.", "BoltzTraP2, band interpolation and Boltzmann transport, 2 runs (12 atoms, 5 bands): 38 s (4,207 irreducible k-points) and 7.0 min (11,762 irreducible k-points) on 32 vCPUs.", "Together these used 7.7 vCPU-hours."]}}